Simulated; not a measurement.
{"formula": "La7Rh3", "space_group": "P6_3mc", "property": "electric field gradients and quadrupole couplings", "method": {"name": "r²SCAN", "program": "dft", "known_error": "In our tests on 74 crystals, 83 quadrupole couplings of various elements lay typically 10% from the measured ones, and within 25% four times in five, though small ones can be far off."}, "notes": ["The gradients are for atoms at rest. Vzz is the tensor's principal value of largest size. A coupling is the size of eQVzz/h, for the isotope's tabulated quadrupole moment Q (Stone, IAEA, INDC(NDS)-0833, 2021). A site's number counts its element's sites in the structure's order."], "caution": "Some of these results are doubtful; see the notes after them.", "structure": {"cell": {"a": 10.098, "c": 6.659}, "sites": [["La", "2b", "1/3", "2/3", 0], ["La", "6c", 0.1243, 0.8757, 0.245], ["La", "6c", 0.4628, 0.5372, 0.5427], ["Rh", "6c", 0.1871, 0.8129, 0.7744]], "relaxed_in": "r²SCAN", "starting_structure": "a calculated one from the Materials Project"}, "values": {"sites": {"La1": {"Vzz_1e21_V_per_m2": -8.6, "asymmetry": 0.0, "Vzz_axis": "along c", "isotope": "139La", "quadrupole_coupling_size_MHz": 42.9, "highest_NQR_line_MHz": 9.18}, "La2": {"Vzz_1e21_V_per_m2": -9.2, "asymmetry": 0.54, "Vzz_axis": "at 84° to its shortest bond (to Rh)", "isotope": "139La", "quadrupole_coupling_size_MHz": 45.8, "highest_NQR_line_MHz": 9.52}, "La3": {"Vzz_1e21_V_per_m2": 6.68, "asymmetry": 0.58, "Vzz_axis": "at 78° to its shortest bond (to Rh)", "isotope": "139La", "quadrupole_coupling_size_MHz": 33.3, "highest_NQR_line_MHz": 6.88}, "Rh": {"Vzz_1e21_V_per_m2": -10.8, "asymmetry": 0.77}}}, "ground_state": {"method": "r²SCAN", "program": "dft", "energy_above_hull_meV_per_atom": 0, "magnetic_order": "none"}, "notes_on_the_results": {"notes": ["At Rh, a coarser mesh of k-points may change the gradient by up to a quarter, or by 0.04 × 10²¹ V/m² where it is small."]}, "run_times": {"this_property": ["r²SCAN single point with electric field gradients, 2 runs (20 atoms): 24 s (200 k-points) and 40 s (490 k-points) on 16 vCPUs (AMD EPYC)."]}}